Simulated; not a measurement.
{"formula": "Ba3Ca2Si2N6", "space_group": "C2/c", "property": "vacancy", "of": {"defect": "Ba vacancy", "site": ["Ba", "8f", 0.0599, 0.2373, 0.9923], "charge": 0}, "method": {"name": "r²SCAN supercell, relaxed in a fixed cell", "program": "dft", "known_error": "In 25 pure metals the vacancy's energy was 0.3 eV from the measured one on average and up to 1.1 eV off, and five vacancies other than O's in compounds with a gap were 0.2 to 1.1 eV too low; no alloy or metallic compound was checked, and of magnetic compounds only two oxides, whose O vacancies were 0.3 and 0.9 eV too high."}, "notes": ["It is in a supercell of 78 atoms that repeats every 10.1 Å.", "In the compound the chemical potential of Ba is at most its element's, and wherever it is lower, the vacancy costs less by as much.", "Only the neutral defect was calculated, though in a crystal with a gap a charged one may cost less.", "An element's sites are numbered in the order in which the structure lists them.", "The remaining notes are on the crystal's structure and ground state.", "The gap in r²SCAN is typically 20 to 30% too narrow, by our tests."], "caution": "Some of these results are doubtful; see the notes after them.", "structure": {"cell": {"a": 10.06, "b": 6.833, "c": 13.288, "beta": 101.51}, "sites": [["Ba", "4e", 0, 0.0964, 0.25], ["Ba", "8f", 0.0599, 0.2373, 0.9923], ["Ca", "8f", 0.152, 0.4406, 0.7174], ["Si", "8f", 0.221, 0.3511, 0.4205], ["N", "8f", 0.0637, 0.4535, 0.3707], ["N", "8f", 0.1671, 0.1036, 0.6613], ["N", "8f", 0.2126, 0.0908, 0.4461]], "relaxed_in": "r²SCAN", "starting_structure": "a calculated one from the Materials Project"}, "values": {"formation_energy_with_its_atom_put_in_its_element_eV": 4.53, "the_same_with_no_atom_moved_eV": 5.64, "element_as": "bcc Ba (space group Im-3m)", "change_of_net_moment_muB": 2.0}, "ground_state": {"method": "r²SCAN", "program": "dft", "energy_above_hull_meV_per_atom": 0, "magnetic_order": "none"}, "notes_on_the_results": {"notes": ["Of the sites that DFT relaxed, the cheapest is Ba2.", "Relaxing moves the nearest atoms: 5 N by 0.07 to 0.20 Å outwards.", "The crystal's gap in r²SCAN is 1.98 eV, and the vacancy leaves 2.0 empty states about 0.1 eV above the valence band.", "Many real oxides, nitrides and halides trap a hole on one or two anions beside a cation's vacancy, and a functional without exact exchange tends to spread it. So such a vacancy's empty levels may lie much deeper in the gap, and nothing here shows that it is a shallow acceptor.", "A learned potential (PET-OMat) gave DFT its first guesses, and found no other low minimum by pushing the atoms around this vacancy. From the undistorted crystal, DFT reached the same energy. Six further starting structures for DFT had a new bond between two of the vacancy's anions. Those gave no clearly lower form. Also relaxed: Ba1, 0.36 eV higher (its largest move is Ca's 0.23 Å)."]}, "run_times": {"this_property": ["The learned potential PET-OMat, relaxations of a supercell with a vacancy (77 atoms, 2 defect positions): 67 s on 16 vCPUs (AMD EPYC).", "r²SCAN relaxation in a fixed cell, 19 runs (5 k-points): from 24 s (77 atoms, 5 steps) to 2.5 min (77 atoms, spin-polarised, 12 steps) on 16 vCPUs (AMD EPYC), summing to 23 min.", "r²SCAN single point, 33 runs (77 atoms, spin-polarised): from 28 s (5 k-points) to 81 s (12 k-points) on 16 vCPUs (AMD EPYC), summing to 23 min.", "r²SCAN single point, 2 runs (26 atoms): 12 s (15 k-points) and 20 s (36 k-points) on 4 vCPUs (AMD EPYC).", "Together these used 12 vCPU-hours.", "Its runs, timed or not, include those on the perfect crystal, but not any shared ones behind its element's energy."]}}